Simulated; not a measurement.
{"formula": "Tm6UO12", "space_group": "R-3", "property": "point defect", "of": {"defect": "Nb on U's site"}, "method": {"name": "HSE06 supercell at one k-point, with the atoms held where r²SCAN left them after a search in PBEsol, and corrected for its size", "program": "VASP 6.6.1, with our DFT code for the band gap and the permittivities, and pydefect 0.10.1 for the correction", "known_error": "Only two deep acceptors' levels were checked, which were 0.06 and 0.13 eV deeper than measured; it binds localised holes less deeply than our study in r²SCAN, by up to 2 eV in the widest gaps."}, "notes": ["Charges from +1 to −1 were calculated, in a supercell of 76 atoms whose images lie 9.8 Å apart. There, at one mean-value k-point, away from Γ, VASP relaxed nine defect structures with PBEsol, and then, with r²SCAN, the best at each charge that the defect held. A relaxation stops, often at its first step in the second functional, once it is predicted to gain under 4 meV more in the first or 8 meV in the second, and that gain is counted. One that runs out of steps may have up to 50 meV left. The size correction (after Kumagai and Oba) uses a static permittivity of 13.9 to 15.1 by axis.", "Where Nb has a partly filled d or f shell, its levels are less sure, since its structures and spins come from semilocal functionals, and a hybrid too can misplace such a shell. Much of the conduction-band bottom lies on U, whose 5f levels r²SCAN misplaces, so the defect's levels are less sure than usual.", "This Nb has no valence electron left to give once the defect's charge is −1, so at +1 the further holes are on the host's atoms. Only the nearest neighbours are listed, so longer bonds may be left out.", "The remaining notes are on the crystal's structure and ground state.", "Tm is calculated as trivalent, with its 4f electrons held in the core, so their moment and levels are left out. Its PAW file is pslibrary's, regenerated with an added f projector that was set by agreement with VASP.", "Tm's empty 4f level may really lie below the conduction band, and narrow the gap.", "Where empty 5f levels set the gap, that in r²SCAN can be far narrower than a hybrid functional's, and we haven't tested it against measurement.", "With spin–orbit coupling a gap in r²SCAN is usually too narrow, so it needn't be nearer the real one than the gap without.", "The ground state's values with spin–orbit coupling are our DFT code's without it, plus the changes that VASP finds in r²SCAN, since our DFT code can't add it with our PAW files that hold 4f electrons in the core."], "caution": "Some of these results are doubtful; see the notes after them.", "values": {"host_band_gap_eV": 3.72, "stable_charges": [1, -1], "transition_levels": [{"charges": "+1/-1", "above_valence_band_eV": 0.85, "below_conduction_band_eV": 2.87}]}, "structure": {"cell": {"a": 9.787, "c": 9.18}, "sites": [["Tm", "18f", 0.0356, 0.2499, 0.6403], ["U", "3a", 0, 0, 0], ["O", "18f", 0.029, 0.2187, 0.3964], ["O", "18f", 0.0331, 0.1976, 0.8851]], "relaxed_in": "r²SCAN", "starting_structure": "a calculated one from the Open Quantum Materials Database"}, "ground_state": {"method": "r²SCAN", "program": "our DFT code", "energy_above_hull_meV_per_atom": 0, "magnetic_order_without_4f_moments": "none"}, "notes_on_the_results": {"notes": ["VASP then ran HSE06 on three of the defect's structures and on the perfect cell, with the atoms held. Those are the states that were stable in r²SCAN or might become so, with any other spin that lay lowest in PBEsol but that neither of the two could hold, and the hybrid hasn't tested any other charge. The valence-band top is the perfect cell's highest level, moved by r²SCAN's step from its k-point to the true top, and the gap of 3.7 eV is HSE06's by our DFT code. These values leave out spin–orbit coupling, which narrows the ground state's gap by 0.18 eV. The 4f electrons of Tm are held in the core, so any band edge, level or trapping that they would bring is left out.", "As the Fermi level rises through the gap, the defect's charge goes from +1 to −1. (+1/−1) lies 0.85 eV above the valence-band top and 2.87 eV below the conduction-band bottom. It takes more than one electron at once (negative U), and there the charge 0 lies 0.14 eV higher.", "Counting from the valence-band top, the study from r²SCAN's energies, in the same gap, has (+1/0) unsettled at 0.47 eV; (0/−1) at 0.92 eV. That study's energy at a charge of 0 isn't plain r²SCAN's, whose self-interaction tends to spread a carrier. The trapped hole's energy is taken from its orbital, as calculated in the same structure without that carrier.", "At a charge of −1, it has 6 O at 2.03 Å, where U had 6 O at 2.08 Å. At a charge of +1, it has 6 O at 1.87 to 2.20 Å, where U had 6 O at 2.08 Å, and lies 0.4 Å off the site, and two O have formed a bond of 1.53 Å.", "With self-interaction taken out, the study in r²SCAN traps a hole 0.92 eV from the valence-band top, at a charge of 0. Methods can differ by half an eV or more on such a carrier, even on one structure.", "HSE06 often makes so wide a gap too narrow, by a few tenths of an eV or, in the widest, by over 2 eV, so levels may lie further from one edge or both than is given, and one just inside the true gap may be missed.", "The remaining notes are on the crystal's structure and ground state.", "The ground state's band edges weren't searched for again with spin–orbit coupling, so its gap with that may be too wide."]}, "run_times": {"this_property": ["Our DFT code, r²SCAN single point (19 atoms, 54 k-points): 11 s on 4 vCPUs (AMD EPYC).", "Our DFT code, HSE06 single point with band energies (19 atoms, 54 k-points, bands at 1 k-point): 93 s on 16 vCPUs (AMD EPYC).", "Our DFT code, r²SCAN single point with band energies (19 atoms, 100 k-points, bands at 4 k-points): 16 s on 4 vCPUs (AMD EPYC).", "Our DFT code, r²SCAN DFPT Γ-point phonons, permittivity and Born charges with their ground state (19 atoms, 81 k-points, 200-point k-mesh for the field's response in a reduced basis): 10 min on 16 vCPUs (AMD EPYC).", "pydefect, finite-size charge corrections, 16 runs: 2 to 3 s each on 4 vCPUs (AMD EPYC), summing to 37 s.", "Its runs, timed or not, include those on the perfect crystal, and the semilocal search for the defect's structures."]}}